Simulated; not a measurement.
{"formula": "Ag3AsS4", "space_group": "I-42m", "property": "spin–orbit splittings at the band edges", "method": {"name": "r²SCAN with spin–orbit coupling", "program": "dft", "known_error": "In our tests on 11 semiconductors with no atom heavier than tellurium, r²SCAN's split-off energies were typically 5% under the measured ones (in Carrier and Wei, arXiv:cond-mat/0403409), while its gaps are usually too narrow, and its spin splittings have had only one test against measurement (Sakano et al., arXiv:1205.3005)."}, "notes": ["The bands, and so the gap, were made self-consistent with spin–orbit coupling, with no atom moved.", "Coordinates of k are in the reciprocal axes of the conventional cell.", "The remaining notes are on the crystal's structure and ground state.", "r²SCAN puts Cu's and Ag's filled d levels too high, so such a compound's gap is typically 0.6 to 1.1 eV too narrow, and can close."], "structure": {"cell": {"a": 5.726, "c": 11.098}, "sites": [["Ag", "2a", 0, 0, 0], ["Ag", "4d", 0, 0.5, 0.25], ["As", "2b", 0, 0, 0.5], ["S", "8i", 0.222, 0.222, 0.3851]], "relaxed_in": "r²SCAN", "starting_structure": "a calculated one from the Open Quantum Materials Database"}, "values": {"r²SCAN_gap_without_the_coupling_eV": 0.77, "r²SCAN_gap_with_the_coupling_eV": 0.74, "valence_top_at": "near k = (0.58, 0, 0)", "conduction_bottom_at": "Γ", "valence_spin_splitting_meV": 55, "conduction_spin_splitting_meV": 0, "conduction_spin_splitting_coefficient_α_eV_Å": "under 0.05"}, "ground_state": {"method": "r²SCAN", "program": "dft", "energy_above_hull_meV_per_atom": 10, "magnetic_order": "none"}, "notes_on_the_results": {"notes": ["Without the coupling, neither edge is a threefold level that lies clear of the other bands, so no split-off energy is given.", "Spins at the valence edge: the band's two branches lie 55 meV apart. The edge is a valley away from the k-points at which time reversal makes them meet, so it has no linear coefficient.", "Spins at the conduction edge: the band's two branches lie within 1 meV of each other. Near Γ they have no splitting that is linear in k, or one with a coefficient under 0.05 eV Å.", "The remaining notes are on the crystal's structure and ground state.", "The crystal lies 10 meV per atom above another structure of this formula, a measured one (COD 1509825) in space group Pmn2_1."]}, "run_times": {"this_property": ["r²SCAN+SOC single point with band energies (8 atoms, 75 k-points, with a search for the band edges over many further k-points): 12 s on 16 vCPUs (AMD EPYC)."]}}